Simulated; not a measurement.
{"property": "binding energies and charge levels of a defect pair", "host": "wurtzite AlN", "formula": "AlN", "space_group": "P6_3mc", "defect": "B on a site of Al next to an interstitial H", "symbol": "B_Al–H_i", "method": "The defects' values and the gaps are calculated by DFT, and not measured. The main ones are the hybrid HSE06's, with PBE0's and r²SCAN's beside them where those were obtained. The program is the DFT code, a plane-wave PAW code, at 420 eV, with one mean-value k-point in each supercell. In every functional the cell is held at r²SCAN's lattice, and the host's sites and the distances between them are r²SCAN's. At each charge r²SCAN relaxed many starts in the small cell (sites, bonds made or broken, spins and random moves), and the best of those in the main cell. HSE06 then relaxed the best few at the charges that might be stable, with further starts where a carrier might settle on one atom. PBE0, whose gap is wider, relaxed HSE06's lowest states again. Charged cells have Kumagai and Oba's correction (Phys. Rev. B 89, 195205), by our own code, with the static permittivity. Band edges are the perfect crystal's in the same functional, a hybrid's from a coarse mesh plus r²SCAN's change to a fine one, and they aren't shifted to the measured gap. As a check of the size, r²SCAN's lowest structures were relaxed again in the large cell. There is no spin–orbit coupling, dispersion term or vibrational energy. Each run's spin is collinear and fixed. Open shells with no net spin were tried only on dangling bonds in a covalent crystal, or where some moments had turned over by themselves. Holes on separate anions were mostly tried only with parallel spins, so their net spin is undecided.", "known_error": "Against 60 measured levels of pairs, most of them in Si and none a deep one in an oxide, this method's HSE06 missed by 0.09 eV on average and by at most 0.42, so close levels or spins may be in the wrong order, and 14 of the 60 came out metastable or at or beyond a band's edge. Against 18 measured binding energies HSE06 missed by 0.21 eV on average and by at most 0.74, nearly always binding too strongly. Other functionals' values weren't checked against measurements. Levels in wide-gap oxides and nitrides are probably less sure, since they move with the share of exact exchange. The large cell moved about 95% of r²SCAN's levels and bindings by 0.09 eV or less, though it tends to move a layered host's further. Searching 61 defects again, with three times the random moves, found a lower state in HSE06 for 5 of them, by 0.2 to 0.5 eV, and at 7 of 183 stable charges.", "definitions": "The two parts are nearest neighbours of their kinds of site, and an interstitial lies beside its partner or on an atom beside it. A binding energy is the separate parts' energy less the pair's, so it's positive where they attract. At a fixed charge the parts share it in the cheapest way that their counted states allow, which may leave a hole (h⁺) or an electron (e⁻) to the crystal. At a given Fermi level each has its own stable charge, and electrons come and go at that level. A neutral defect is the lowest of its neutral state and its charged ones with their carriers given to the crystal, at the band's edge or self-trapped. Each charge has the lowest sites, shape and spin that were found for it, so a level may join states on unlike sites. Levels are thermodynamic. Stable charges, structures and unlabelled values are HSE06's. A level at or just beyond an edge is of a localised state, and may lie inside the real gap, above all where HSE06's is too narrow. Another functional's values are for the same charges, from its own valence band, and may lie outside its own gap. They're left out where no such state was obtained in it, or its lowest isn't counted. A state isn't counted if a carrier has over 30% of its weight spread on the far half of the atoms, so shallow, hydrogen-like levels are missing, and such a donor or acceptor shows as charged across the gap. Nor is one in which the host breaks down at an extreme charge, by joining its anions with more holes than the parts bring or by further atoms leaving their sites, though most that have a milder charge's shape do count, as do most pairs with v_O at +2. Such states weren't searched in full. A state's energy is its cell's less the perfect cell's, with its electrons exchanged at the valence band's top and no reservoir for its atoms. Its nearest atoms are in Å from its middle. An atom's moment is the spin in its share of the cell, which can be a neighbour's dangling bond's. A small v is a vacancy.", "notes_with_values_in_HSE06_unless_they_name_another_method": [], "band_gap_eV": {"HSE06": 5.6, "PBE0": 6.32, "r2SCAN": 4.88}, "binding_energies": {"at_fixed_charge": [{"reaction": "B_Al(0) + H_i(+1) → B_Al–H_i(+1)", "binding_eV": {"HSE06": 1.52, "PBE0": 1.53, "r2SCAN": 1.56, "r2SCAN_in_the_large_cell": 1.54}}, {"reaction": "B_Al(0) + H_i(-1) → B_Al–H_i(-1)", "binding_eV": {"HSE06": 0.12, "PBE0": 0.12, "r2SCAN": 0.13, "r2SCAN_in_the_large_cell": 0.1}}], "by_fermi_level_in_HSE06": [{"fermi_level": "the valence band's top", "reaction": "B_Al(+1) + H_i(+1) + e⁻ → B_Al–H_i(+1)", "binding_eV": {"HSE06": 0.98}}, {"fermi_level": "mid-gap", "reaction": "B_Al(0) + H_i(+1) → B_Al–H_i(+1)", "binding_eV": {"HSE06": 1.52}}, {"fermi_level": "the conduction band's bottom", "reaction": "B_Al(0) + H_i(-1) → B_Al–H_i(-1)", "binding_eV": {"HSE06": 0.12}}], "between_neutral_defects_in_HSE06": {"binding_eV": {"HSE06": 1.24}, "with_their_carriers_in_the_crystal": []}}, "stable_charges_in_HSE06": [1, -1], "charge_transition_levels": [{"transition": "(+1/-1)", "above_valence_band_eV": {"HSE06": 3.94, "PBE0": 4.32, "r2SCAN": 3.33, "r2SCAN_in_the_large_cell": 3.34}, "below_conduction_band_in_HSE06_eV": 1.66}], "levels_of_metastable_charges_between": [{"transition": "(+1/0)", "above_valence_band_eV": {"HSE06": 4.36, "r2SCAN": 3.72}, "below_conduction_band_in_HSE06_eV": 1.24}, {"transition": "(0/-1)", "above_valence_band_eV": {"HSE06": 3.51, "r2SCAN": 2.94}, "below_conduction_band_in_HSE06_eV": 2.09}], "parts_alone": {"B_Al": {"stable_charges_in_HSE06": [1, 0], "charge_transition_levels": [{"transition": "(+1/0)", "above_valence_band_eV": {"HSE06": 0.54, "PBE0": 0.92, "r2SCAN": 0.04, "r2SCAN_in_the_large_cell": 0.04}, "below_conduction_band_in_HSE06_eV": 5.06}]}, "H_i": {"stable_charges_in_HSE06": [1, -1], "charge_transition_levels": [{"transition": "(+1/-1)", "above_valence_band_eV": {"HSE06": 3.23, "PBE0": 3.61, "r2SCAN": 2.62, "r2SCAN_in_the_large_cell": 2.62}, "below_conduction_band_in_HSE06_eV": 2.37}], "levels_of_metastable_charges_between": [{"transition": "(+1/0)", "above_valence_band_eV": {"HSE06": 4.07, "r2SCAN": 3.36}, "below_conduction_band_in_HSE06_eV": 1.53}, {"transition": "(0/-1)", "above_valence_band_eV": {"HSE06": 2.39, "r2SCAN": 1.87}, "below_conduction_band_in_HSE06_eV": 3.2}]}}, "states": [{"method": "HSE06", "charge": 3, "stable_for_fermi_levels_eV": null, "net_spin_μB": 0, "structure": "One B lies 0.57 Å from a 4-fold site of Al, with 3 N at 1.48 to 1.52 Å. One H lies between the sites, with 1 N at 1.01 Å. Those two atoms are 1.97 Å apart. Of the host's other atoms, these have drawn together: Al–N from 3.08 to 2.11 Å. Of the host's other atoms, these have drawn apart: Al–N from 1.90 to 3.02 Å.", "energy_eV": {"HSE06": 368.231}, "of_which_Kumagai_Oba_correction_eV": 1.472}, {"method": "HSE06", "charge": 2, "stable_for_fermi_levels_eV": null, "net_spin_μB": 1, "structure": "One B lies 0.57 Å from a 4-fold site of Al, with 3 N at 1.48 to 1.53 Å. One H lies between the sites, with 1 N at 1.02 Å. Those two atoms are 1.97 Å apart. Of the host's other atoms, these have drawn together: Al–N from 3.08 to 2.11 Å. Of the host's other atoms, these have drawn apart: Al–N from 1.90 to 3.02 Å. Its largest moments, in μB, are 0.81 on N.", "energy_eV": {"HSE06": 366.756}, "of_which_Kumagai_Oba_correction_eV": 0.672}, {"method": "HSE06", "charge": 1, "stable_for_fermi_levels_eV": [0.0, 3.94], "net_spin_μB": 0, "structure": "One H lies between the sites, with 1 N at 1.01 Å. One B lies 0.61 Å from a 4-fold site of Al, with 3 N at 1.52 Å and 1 H at 1.78 Å. Those two atoms are 1.78 Å apart.", "energy_eV": {"HSE06": 365.818}, "of_which_Kumagai_Oba_correction_eV": 0.169, "nearest_atoms": ["H 0.71 0.42 -0.32", "B -0.71 -0.42 0.32", "N 1.56 0.90 -0.60", "N -0.32 -0.19 1.77", "N -1.63 0.58 -0.37", "N -0.31 -1.71 -0.37", "Al 1.40 0.80 -2.49", "Al 1.38 2.64 0.09", "Al 2.97 -0.13 0.09"], "next_state_found": {"method": "HSE06", "higher_by_eV": {"HSE06": 0.1}, "net_spin_μB": 0, "structure": "One B lies 0.61 Å from a 4-fold site of Al, with 3 N at 1.53 Å and 1 H at 1.78 Å. One H lies between the sites, with 1 N at 1.01 Å. Those two atoms are 1.78 Å apart."}}, {"method": "HSE06", "charge": 0, "stable_for_fermi_levels_eV": null, "net_spin_μB": 1, "structure": "One H lies between the sites, with 1 N at 1.02 Å. One B lies 0.79 Å from a 4-fold site of Al, with 3 N at 1.59 to 1.60 Å, 1 H at 1.88 Å and 2 Al at 2.45 to 2.46 Å. Those two atoms are 1.88 Å apart. Its largest moments, in μB, are 0.48 on B.", "energy_eV": {"HSE06": 370.18}, "of_which_Kumagai_Oba_correction_eV": 0}, {"method": "HSE06", "charge": -1, "stable_for_fermi_levels_eV": [3.94, 5.6], "net_spin_μB": 0, "structure": "One B lies 0.78 Å from a 4-fold site of Al, with 1 H at 1.22 Å and 3 N at 1.63 Å. One H lies between the sites, with 1 B at 1.22 Å, 2 Al at 1.83 to 1.84 Å and 5 N at 2.07 to 2.18 Å. Those two atoms are 1.22 Å apart.", "energy_eV": {"HSE06": 373.693}, "of_which_Kumagai_Oba_correction_eV": 0.231, "nearest_atoms": ["B -0.49 -0.28 -0.23", "H 0.49 0.28 0.23", "N 0.32 -1.45 -1.02", "N -1.09 1.01 -1.02", "N -1.06 -0.61 1.26", "Al 1.94 -0.59 -0.46", "Al 0.46 1.99 -0.47", "N 0.45 2.08 1.45", "N 2.03 -0.65 1.46", "N 2.05 1.19 -1.12", "Al 2.00 1.15 2.02", "Al -1.10 1.15 1.99", "Al 0.45 -1.53 1.99"], "next_state_found": {"method": "HSE06", "higher_by_eV": {"HSE06": 0.15}, "net_spin_μB": 0, "structure": "One H lies between the sites, with 3 Al at 1.73 to 1.75 Å. One B lies on a 4-fold site of Al, with 4 N at 1.65 to 1.69 Å. Those two atoms are 2.64 Å apart."}}, {"method": "HSE06", "charge": -2, "stable_for_fermi_levels_eV": null, "net_spin_μB": 1, "structure": "One B lies 0.69 Å from a 4-fold site of Al, with 1 H at 1.16 Å and 2 N at 1.58 Å. One H lies between the sites, with 1 B at 1.16 Å and 4 N at 2.09 to 2.32 Å. Those two atoms are 1.16 Å apart. Of the host's other atoms, these have drawn together: Al–N from 3.08 to 2.01 Å. Its largest moments, in μB, are 0.46 on B.", "energy_eV": {"HSE06": 380.158}, "of_which_Kumagai_Oba_correction_eV": 0.845}, {"method": "HSE06", "charge": -3, "stable_for_fermi_levels_eV": null, "net_spin_μB": 0, "structure": "One B lies 0.84 Å from a 4-fold site of Al, with 1 H at 1.17 Å, 2 N at 1.67 Å and 2 Al at 2.21 Å. One H lies between the sites, with 1 B at 1.17 Å and 4 N at 2.16 to 2.34 Å. Those two atoms are 1.17 Å apart. Of the host's other atoms, these have drawn together: Al–N from 3.08 to 1.98 Å.", "energy_eV": {"HSE06": 385.877}, "of_which_Kumagai_Oba_correction_eV": 1.844}], "search": {"charges_tried": [-3, -2, -1, 0, 1, 2, 3], "r2SCAN_relaxations_in_the_small_cell": 439, "r2SCAN_relaxations_in_the_main_cell": 45, "HSE06_relaxations": 22}, "host_crystal": {"lattice": "relaxed in r²SCAN", "primitive_cell_Å": ["3.1066 0.0000 0.0000", "-1.5533 2.6904 0.0000", "0.0000 0.0000 4.9785"], "atoms_Å": ["Al 0.0000 1.7936 0.0010", "Al 1.5533 0.8968 2.4902", "N 0.0000 1.7936 1.9008", "N 1.5533 0.8968 4.3900"], "static_permittivity_in_r2SCAN_xx_yy_zz": [7.7, 7.7, 9.1], "supercells": {"small": {"atoms": 72, "nearest_image_Å": 9.6}, "main": {"atoms": 160, "nearest_image_Å": 12.4, "matrix": [[-4, 0, 0], [1, -2, 2], [2, 5, 0]], "k_point": [0.188, 0.145, 0.25]}, "large": {"atoms": 320, "nearest_image_Å": 15.9}}}, "run_times": ["search of many r²SCAN relaxations, four at a time, in the small cell, 10 runs (72 to 73 atoms): 450 to 832 s each on 16 vCPUs (AMD EPYC).", "r²SCAN relaxation, in the main cell, 46 runs: 25 to 133 s each on 8 vCPUs (AMD EPYC, Intel Xeon).", "HSE06 band edges, in the primitive cell (4 atoms): 8 s on 32 vCPUs (AMD EPYC).", "r²SCAN band edges, in the primitive cell, 2 runs (4 atoms): 6 to 10 s each on 32 vCPUs (AMD EPYC).", "HSE06 relaxation, in the main cell, 23 runs: 5 to 10 s each on one H100.", "r²SCAN relaxation, in the large cell: 29 s on 32 vCPUs (AMD EPYC).", "r²SCAN relaxation, in the large cell, 2 runs: 4 to 5 s each on one H100.", "PBE0 relaxation, in the main cell, 3 runs: 4 to 5 s each on one H100.", "PBE0 band edges, in the primitive cell (4 atoms): 9 s on 32 vCPUs (AMD EPYC)."]}